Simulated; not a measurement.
{"formula": "Li2HgI4", "space_group": "I-42m", "property": "refractive index and optical absorption", "method": {"name": "r²SCAN+rVV10 by independent particles, moved to HSE06's gap, without excitons, local fields, phonons or spin–orbit coupling", "program": "dft", "known_error": "In our tests on 54 crystals with direct gaps over 1.2 eV, it missed the refractive index measured below the gap by 3% on average, while Abbe numbers were about a quarter too high, and absorption near the edge was often only half the measured."}, "notes": ["The onsets share the error of HSE06's gap. In our tests on 150 semiconductors to which it gave 1 to 4 eV, HSE06 missed the measured gap by 0.3 eV on average, and was up to about 1 eV too narrow in ionic ones.", "The remaining notes are on the crystal's structure and ground state.", "The gap of a halide in r²SCAN+rVV10 is typically 25 to 35% too narrow, by our tests.", "With spin–orbit coupling a gap in r²SCAN+rVV10 is usually too narrow, so it needn't be nearer the real one than the gap without."], "caution": "Some of these results are doubtful; see the notes after them.", "structure": {"cell": {"a": 6.33, "c": 12.419}, "sites": [["Li", "4d", 0, 0.5, 0.25], ["Hg", "2a", 0, 0, 0], ["I", "8i", 0.2346, 0.2346, 0.3766]], "relaxed_in": "r²SCAN+rVV10", "starting_structure": "a calculated one, made by putting other elements into a structure from the Materials Project or the Crystallography Open Database and relaxing it with the learned potential PET-OMat"}, "values": {"refractive_index_at_long_wavelengths": 2.05, "electronic_permittivity": 4.22, "refractive_index_at_589_nm": 2.18, "refractive_index_at_589_nm_by_polarisation": {"across c": 2.19, "along c": 2.15}, "birefringence_at_long_wavelengths": 0.033, "birefringence_at_589_nm": 0.044, "abbe_number": 10, "onset_of_direct_absorption_at_1_per_μm_eV": 3.06, "onset_above_band_gap_eV": 0.03, "onset_of_direct_absorption_at_10_per_μm_eV": 3.46, "direct_absorption_at_589_nm_per_μm": 0, "efficiency_of_an_ideal_solar_cell_0.5_μm_thick_by_direct_absorption_percent": 3.9}, "ground_state": {"method": "r²SCAN+rVV10", "program": "dft", "energy_above_hull_meV_per_atom": 9, "magnetic_order": "none"}, "notes_on_the_results": {"notes": ["Every transition is moved up by 0.62 eV, which makes the least direct gap 3.02 eV, as in HSE06. That is also its band gap.", "The transition across r²SCAN+rVV10's least direct gap, at Γ, is allowed: its Kane energy 2|p|²/m is 1.23 eV, as a mean over polarisations (0.00 across c and 3.7 along c). Another strong transition lies only 0.04 eV higher, and isn't counted.", "The polarisations' onsets lie close together: their spread, from where one reaches 1 per μm to where all do, is 0.03 eV.", "Up to 10 eV, the mean ε₂, smoothed by 0.1 eV, has 5 peaks, of which the lowest in energy and the most prominent are 5.0 at 3.7 eV, 4.2 at 4.5 eV, 7.2 at 7.5 eV and 7.0 at 8.8 eV.", "Sunlight (AM1.5G) offers 1.7 mA/cm² above the band gap of 3.02 eV, of which a film 500 nm thick on a mirror, with no reflection at its front, absorbs 1.6. With only the radiative loss of a perfect absorber with that gap, a film's efficiency would be 3.9%.", "Spin–orbit coupling, which is left out, narrows the least direct gap by 0.33 eV, and may move the onsets by as much. The Abbe number would be lower, with the edge so near to blue light. A solar cell's efficiency could be far from this one."]}, "run_times": {"this_property": ["HSE06 single point with band energies (7 atoms, 75 k-points, bands at 5 k-points): 29 s on 16 vCPUs (AMD EPYC).", "r²SCAN+rVV10 single point with independent-particle optics (7 atoms, 75 k-points, 90 bands, k·p interpolation between the k-points): 22 s on 4 vCPUs (AMD EPYC).", "r²SCAN+rVV10 single point with independent-particle optics (7 atoms, 75 k-points, 1 k-point for the optics, 15 empty bands): 16 s on 4 vCPUs (AMD EPYC).", "Together these used 10 vCPU-minutes."]}}